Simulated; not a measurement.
{"formula": "La2Rh4SbAs3", "space_group": "P-4m2", "property": "relaxed structure and formation energy", "method": {"name": "r²SCAN", "program": "dft", "known_error": "On compounds other than oxides and halides in our tests, it missed measured formation enthalpies by 0.06 eV per atom and volumes by 1.6% on average. Its competing phases and elements may have used any of our builds. Put on one zero, their energies agreed within 0.13 meV per atom in nine of ten, but about one magnetic run in fifty ended in another state."}, "notes": ["A learned potential took the relaxation's first steps, and DFT finished it. No distortion of lower symmetry was looked for, except any that an order of spins or orbitals brings, so the crystal may be unstable against one.", "The values with spin–orbit coupling rest on a further run, with no atom moved and the spins started along c. All the others leave it out.", "The hull is built from a list of measured and predicted phases of these elements, in the same method. Most of those were relaxed by a learned potential and then loosely by DFT, which in a few left the potential's cell as it was.", "In our tests the cohesive energies of 22 transition metals missed by 0.4 eV per atom on average, and a compound carries its elements' errors in proportion.", "The states at the Fermi level are averaged over about 0.1 eV.", "A label such as Rh1 counts that element's sites, in the structure's order.", "Our list of phases has no other structure of this formula, so none was compared.", "The magnetic orders were compared without spin–orbit coupling, which is strong on Rh, and can change which is lowest."], "caution": "Some of these results are doubtful; see the notes after them.", "structure": {"cell": {"a": 4.37, "c": 10.169}, "sites": [["La", "2g", 0, 0.5, 0.2433], ["Rh", "1a", 0, 0, 0], ["Rh", "1b", 0.5, 0.5, 0], ["Rh", "2g", 0, 0.5, 0.6304], ["Sb", "1c", 0.5, 0.5, 0.5], ["As", "1d", 0, 0, 0.5], ["As", "2g", 0, 0.5, 0.8707]], "relaxed_in": "r²SCAN", "before_relaxation": {"source": "a calculated one from the Alexandria database", "space_group": "P-4m2", "cell": {"a": 4.359, "c": 10.361}, "sites": [["La", "2g", 0, 0.5, 0.242], ["Rh", "1a", 0, 0, 0], ["Rh", "1b", 0.5, 0.5, 0], ["Rh", "2g", 0, 0.5, 0.6334], ["Sb", "1c", 0.5, 0.5, 0.5], ["As", "1d", 0, 0, 0.5], ["As", "2g", 0, 0.5, 0.8689]]}}, "values": {"formation_energy_eV_per_atom": -0.989, "energy_above_hull_meV_per_atom": 62, "cohesive_energy_eV_per_atom": 5.07, "band_gap_eV": 0.0, "states_at_fermi_level_per_eV_per_atom": 0.53, "unenhanced_sommerfeld_coefficient_mJ_per_K2_per_mol_of_atoms": 1.26, "density_g_per_cm3": 8.86, "volume_Å3_per_atom": 19.42, "magnetic_order": "ferromagnetic", "kind_of_order_is_decided_in_this_method": false, "net_moment_μB_per_formula_unit": 0.87, "formation_energy_with_spin_orbit_eV_per_atom": -0.987, "band_gap_with_spin_orbit_eV": 0.0, "states_at_fermi_level_with_spin_orbit_per_eV_per_atom": 0.54, "dimensions_of_bonding": 3, "is_polar": false, "nearest_neighbours_Å": {"Rh–As": 2.44, "Rh–Sb": 2.56, "La–As": 3.3}, "neighbours": {"La": "6 As (4 at 3.30 and 2 at 3.40 Å), 8 Rh (4 at 3.30 and 4 at 3.35 Å) and 2 Sb at 3.40 Å [1 more As at 3.79 Å]", "Rh1 and Rh2": "4 As at 2.55 Å, 4 Rh at 3.09 Å and 4 La at 3.30 Å [RhAs₄ tetrahedron, angles 105 to 118°]", "Rh3": "3 As (1 at 2.44 and 2 at 2.56 Å), 2 Sb at 2.56 Å and 4 La at 3.35 Å", "Sb": "4 Rh at 2.56 Å, 4 As at 3.09 Å and 4 La at 3.40 Å", "As1": "4 Rh at 2.56 Å, 4 Sb at 3.09 Å and 4 La at 3.40 Å", "As2": "5 Rh (1 at 2.44 and 4 at 2.55 Å) and 4 La at 3.30 Å"}, "lowest_mixture_of_other_formulas": [{"formula": "LaRh2As2", "space_group": "P4/nmm", "share_of_atoms": 0.5, "formation_energy_eV_per_atom": -1.066, "structure_is_from": "the Materials Project"}, {"formula": "LaRh2SbAs", "space_group": "P4/nmm", "share_of_atoms": 0.5, "formation_energy_eV_per_atom": -1.037, "structure_is_from": "OQMD"}], "energy_above_that_mixture_meV_per_atom": 62}, "notes_on_the_results": {"notes": ["Through its 6 As, La shares faces with 2 La, edges with 2 La, 9 Rh and 2 Sb, and corners with 8 La (La–As–La 126 to 139°), 10 Rh and 4 Sb. Through their 4 As, Rh1 and Rh2 each share edges with 4 La and 4 Rh, and corners with 8 La and 8 Rh (Rh–As–Rh 118 to 121°). Through its 3 As, Rh3 shares edges with 5 La and 2 Sb, and corners with 2 La, 10 Rh (Rh–As–Rh 106 to 121°) and 4 Sb. Through its 4 As, Sb shares edges with 4 La, 4 Rh and 4 Sb, and corners with 8 La, 8 Rh and 4 Sb (Sb–As–Sb 180°).", "The formation energy is relative to double hcp La, fcc Rh, rhombohedral Sb and black As (not its usual form).", "The magnetic order is undecided, since the lowest states are too close to rank with confidence. DFT often gives a metal weak moments that the real one lacks, so this one's may not be real."]}, "run_times": {"relaxation_and_ground_state": ["The learned potential PET-MAD, first guess at the structure, which DFT may not use (10 atoms): 14 s on 4 vCPUs (AMD EPYC).", "r²SCAN single point, 7 runs (10 atoms): from 13 s (192 k-points, light settings) to 55 s (432 k-points, spin-polarised) on 4 vCPUs (AMD EPYC), summing to 3.2 min.", "r²SCAN single point, 9 runs (spin-polarised): from 19 s (20 atoms, 96 k-points, light settings) to 2.5 min (40 atoms, 128 k-points) on 16 vCPUs (AMD EPYC), summing to 7.7 min.", "r²SCAN relaxation, 2 runs (spin-polarised): 17 s (10 atoms, 196 k-points, 5 steps) and 3.7 min (40 atoms, 48 k-points, 6 steps) on 16 vCPUs (AMD EPYC).", "r²SCAN single point (10 atoms, 192 k-points, spin-polarised, light settings): 96 s on 4 vCPUs (AMD EPYC).", "r²SCAN single point, 2 runs (20 atoms, spin-polarised, light settings): 71 s (96 k-points) and 72 s (128 k-points) on 16 vCPUs (AMD EPYC).", "r²SCAN single point with band energies (10 atoms, 512 k-points, bands at 115 k-points, spin-polarised): 43 s on 16 vCPUs (AMD EPYC).", "r²SCAN single point with density of states (10 atoms, 147 k-points, 1,176-point k-mesh for the density of states, spin-polarised): 26 s on 16 vCPUs (AMD EPYC).", "r²SCAN+SOC single point with density of states (10 atoms, 147 k-points, 1,176-point k-mesh for the density of states): 52 s on 16 vCPUs (AMD EPYC).", "Together these used 4.6 vCPU-hours."]}}